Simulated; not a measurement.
{"series": "Ions by the loss of I from MMe2I2, in the gas", "what_changes": "the central atom, M", "about": "These values are gathered from the members' own records, and the series may have further members that aren't given here. A pair of members is compared in the methods that have both. The methods disagree on it if two put it in opposite orders, each by more than any stated margin, and it's otherwise too close to tell if one is within that margin. Signs are counted likewise. A percentage is null where the mean size is within the margin. Agreement between methods doesn't show that they're right.", "quantities": [{"quantity": "the threshold at 0 K of dissociative attachment, with the electron on what is lost, in eV", "methods_and_checks": ["A threshold is the least energy that an electron has to bring for the parts at rest, with no barrier or resonance calculated, and a negative one means that the step gives out energy. Single points in PySCF, in a triple-zeta basis with diffuse functions (quadruple zeta for CCSD(T)), on ωB97X-D3(BJ) structures, with a shared spin–orbit shift and, unless the value is vertical, zero-point energy. A member may never have been made. Each ion has the lowest form that any start reached. Other isomers weren't searched for, and may lie lower. Thresholds of attachment aren't checked against measurements."], "members": [{"member": "e⁻ + SiMe2I2 → SiMe2I + I⁻", "ωB97M-V": 0.37, "PBE0-D3(BJ)": 0.29, "r²SCAN-D4": 0.17, "B2GP-PLYP-D3(BJ)": 0.37, "CCSD(T)": 0.3}, {"member": "e⁻ + GeMe2I2 → GeMe2I + I⁻", "ωB97M-V": -0.1, "PBE0-D3(BJ)": -0.05, "r²SCAN-D4": -0.16, "B2GP-PLYP-D3(BJ)": 0.04, "CCSD(T)": -0.05}, {"member": "e⁻ + SnMe2I2 → SnMe2I + I⁻", "ωB97M-V": -0.19, "PBE0-D3(BJ)": -0.15, "r²SCAN-D4": -0.26, "B2GP-PLYP-D3(BJ)": -0.06, "CCSD(T)": -0.15}], "agreement": {"margin": 0.05, "all methods": {"on_each_member's_sign": {"agree": 2, "disagree": 0, "too_close_to_tell": 1}, "on_each_pair's_order": {"agree": 3, "disagree": 0}}, "PBE0-D3(BJ) against ωB97M-V": {"on_each_member's_sign": {"agree": 2, "disagree": 0, "too_close_to_tell": 1}, "on_each_pair's_order": {"agree": 3, "disagree": 0}, "mean_difference": 0.00333, "mean_absolute_difference_as_percent_of_the_mean_size": 25.8, "mean_absolute_difference_in_changes_between_members_as_percent_of_their_mean_size": 23.2}, "r²SCAN-D4 against ωB97M-V": {"on_each_member's_sign": {"agree": 3, "disagree": 0}, "on_each_pair's_order": {"agree": 3, "disagree": 0}, "mean_difference": -0.11, "mean_absolute_difference_as_percent_of_the_mean_size": 50.0, "mean_absolute_difference_in_changes_between_members_as_percent_of_their_mean_size": 25.0}, "B2GP-PLYP-D3(BJ) against ωB97M-V": {"on_each_member's_sign": {"agree": 2, "disagree": 0, "too_close_to_tell": 1}, "on_each_pair's_order": {"agree": 3, "disagree": 0}, "mean_difference": 0.09, "mean_absolute_difference_as_percent_of_the_mean_size": 40.9, "mean_absolute_difference_in_changes_between_members_as_percent_of_their_mean_size": 25.0}, "CCSD(T) against ωB97M-V": {"on_each_member's_sign": {"agree": 2, "disagree": 0, "too_close_to_tell": 1}, "on_each_pair's_order": {"agree": 3, "disagree": 0}, "mean_difference": 0.00667, "mean_absolute_difference_as_percent_of_the_mean_size": 24.2, "mean_absolute_difference_in_changes_between_members_as_percent_of_their_mean_size": 21.4}}}, {"quantity": "the threshold at 0 K of dissociative ionisation, in eV", "methods_and_checks": ["A threshold is the least energy that an electron has to bring for the parts at rest, with no barrier or resonance calculated, and a negative one means that the step gives out energy. Single points in PySCF, in a triple-zeta basis with diffuse functions (quadruple zeta for CCSD(T)), on ωB97X-D3(BJ) structures, with a shared spin–orbit shift and, unless the value is vertical, zero-point energy. A member may never have been made. Each ion has the lowest form that any start reached. Other isomers weren't searched for, and may lie lower. The check that follows covers only the members that are marked as within it. On 16 measured thresholds of dissociative ionisation (of halomethanes, three hydrides and three carbonyls), ωB97M-V is off by a mean of 0.25 eV (2.1%), which passes the limit of 3% that was set beforehand, as do its trends."], "members": [{"member": "e⁻ + SiMe2I2 → SiMe2I⁺ + I + 2 e⁻", "ωB97M-V": 9.81, "PBE0-D3(BJ)": 9.93, "r²SCAN-D4": 9.89, "B2GP-PLYP-D3(BJ)": 9.86, "CCSD(T)": 9.88}, {"member": "e⁻ + GeMe2I2 → GeMe2I⁺ + I + 2 e⁻", "ωB97M-V": 9.59, "PBE0-D3(BJ)": 9.69, "r²SCAN-D4": 9.68, "B2GP-PLYP-D3(BJ)": 9.67, "CCSD(T)": 9.66}, {"member": "e⁻ + SnMe2I2 → SnMe2I⁺ + I + 2 e⁻", "ωB97M-V": 9.55, "PBE0-D3(BJ)": 9.61, "r²SCAN-D4": 9.61, "B2GP-PLYP-D3(BJ)": 9.61, "CCSD(T)": 9.59}], "agreement": {"margin": 0.05, "all methods": {"on_each_member's_sign": {"agree": 3, "disagree": 0}, "on_each_pair's_order": {"agree": 2, "disagree": 0, "too_close_to_tell": 1}}, "PBE0-D3(BJ) against ωB97M-V": {"on_each_member's_sign": {"agree": 3, "disagree": 0}, "on_each_pair's_order": {"agree": 2, "disagree": 0, "too_close_to_tell": 1}, "mean_difference": 0.0933, "mean_absolute_difference_as_percent_of_the_mean_size": 1.0, "mean_absolute_difference_in_changes_between_members_as_percent_of_their_mean_size": 23.1}, "r²SCAN-D4 against ωB97M-V": {"on_each_member's_sign": {"agree": 3, "disagree": 0}, "on_each_pair's_order": {"agree": 2, "disagree": 0, "too_close_to_tell": 1}, "mean_difference": 0.0767, "mean_absolute_difference_as_percent_of_the_mean_size": 0.8, "mean_absolute_difference_in_changes_between_members_as_percent_of_their_mean_size": 11.5}, "B2GP-PLYP-D3(BJ) against ωB97M-V": {"on_each_member's_sign": {"agree": 3, "disagree": 0}, "on_each_pair's_order": {"agree": 2, "disagree": 0, "too_close_to_tell": 1}, "mean_difference": 0.0633, "mean_absolute_difference_as_percent_of_the_mean_size": 0.7, "mean_absolute_difference_in_changes_between_members_as_percent_of_their_mean_size": 11.5}, "CCSD(T) against ωB97M-V": {"on_each_member's_sign": {"agree": 3, "disagree": 0}, "on_each_pair's_order": {"agree": 2, "disagree": 0, "too_close_to_tell": 1}, "mean_difference": 0.06, "mean_absolute_difference_as_percent_of_the_mean_size": 0.6, "mean_absolute_difference_in_changes_between_members_as_percent_of_their_mean_size": 11.5}}}, {"quantity": "the threshold at 0 K of dissociative attachment, with the electron on what remains, in eV", "methods_and_checks": ["A threshold is the least energy that an electron has to bring for the parts at rest, with no barrier or resonance calculated, and a negative one means that the step gives out energy. Single points in PySCF, in a triple-zeta basis with diffuse functions (quadruple zeta for CCSD(T)), on ωB97X-D3(BJ) structures, with a shared spin–orbit shift and, unless the value is vertical, zero-point energy. A member may never have been made. Each ion has the lowest form that any start reached. Other isomers weren't searched for, and may lie lower. Thresholds of attachment aren't checked against measurements."], "members": [{"member": "e⁻ + SiMe2I2 → SiMe2I⁻ + I", "ωB97M-V": 1.39, "PBE0-D3(BJ)": 1.6, "r²SCAN-D4": 1.57, "B2GP-PLYP-D3(BJ)": 1.55, "CCSD(T)": 1.37}, {"member": "e⁻ + GeMe2I2 → GeMe2I⁻ + I", "ωB97M-V": 0.56, "PBE0-D3(BJ)": 0.81, "r²SCAN-D4": 0.73, "B2GP-PLYP-D3(BJ)": 0.78, "CCSD(T)": 0.61}, {"member": "e⁻ + SnMe2I2 → SnMe2I⁻ + I", "ωB97M-V": 0.28, "PBE0-D3(BJ)": 0.47, "r²SCAN-D4": 0.39, "B2GP-PLYP-D3(BJ)": 0.41, "CCSD(T)": 0.28}], "agreement": {"margin": 0.05, "all methods": {"on_each_member's_sign": {"agree": 3, "disagree": 0}, "on_each_pair's_order": {"agree": 3, "disagree": 0}}, "PBE0-D3(BJ) against ωB97M-V": {"on_each_member's_sign": {"agree": 3, "disagree": 0}, "on_each_pair's_order": {"agree": 3, "disagree": 0}, "mean_difference": 0.217, "mean_absolute_difference_as_percent_of_the_mean_size": 29.1, "mean_absolute_difference_in_changes_between_members_as_percent_of_their_mean_size": 5.4}, "r²SCAN-D4 against ωB97M-V": {"on_each_member's_sign": {"agree": 3, "disagree": 0}, "on_each_pair's_order": {"agree": 3, "disagree": 0}, "mean_difference": 0.153, "mean_absolute_difference_as_percent_of_the_mean_size": 20.6, "mean_absolute_difference_in_changes_between_members_as_percent_of_their_mean_size": 6.3}, "B2GP-PLYP-D3(BJ) against ωB97M-V": {"on_each_member's_sign": {"agree": 3, "disagree": 0}, "on_each_pair's_order": {"agree": 3, "disagree": 0}, "mean_difference": 0.17, "mean_absolute_difference_as_percent_of_the_mean_size": 22.9, "mean_absolute_difference_in_changes_between_members_as_percent_of_their_mean_size": 8.1}, "CCSD(T) against ωB97M-V": {"on_each_member's_sign": {"agree": 3, "disagree": 0}, "on_each_pair's_order": {"agree": 3, "disagree": 0}, "mean_difference": 0.01, "mean_absolute_difference_as_percent_of_the_mean_size": 3.1, "mean_absolute_difference_in_changes_between_members_as_percent_of_their_mean_size": 6.3}}}]}